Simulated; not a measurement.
{"formula": "AgHI2", "space_group": "Pccm", "property": "relaxed structure and formation energy", "method": {"name": "r²SCAN+rVV10", "program": "our DFT code", "known_error": "On layered crystals in our tests, it missed measured formation enthalpies by 0.08 eV per atom and volumes by 1.9% on average. Its competing phases and elements may have used any of our builds. Put on one zero, their energies agreed within 0.13 meV per atom in nine of ten, but about one magnetic run in fifty ended in another state."}, "notes": ["A learned potential took the relaxation's first steps, and DFT finished it. No distortion of lower symmetry was looked for, except any that an order of spins or orbitals brings, so the crystal may be unstable against one.", "The values with spin–orbit coupling rest on a further run, with no atom moved. All the others leave it out. In our tests on six compounds, our DFT code and VASP differed by 0.01 eV per atom on average in the coupling's effect on the formation energy.", "The hull is built from a list of measured and predicted phases of these elements, in the same method. Most of those were relaxed by a learned potential and then loosely by DFT, which in a few left the potential's cell as it was.", "In our tests the cohesive energies of 22 transition metals missed by 0.4 eV per atom on average, and a compound carries its elements' errors in proportion.", "The formation energy leaves out zero-point energy, which matters with so much hydrogen.", "The formation energy is relative to fcc Ag, H₂ molecules and solid I₂.", "Our list of phases has no other structure of this formula, so none was compared.", "r²SCAN+rVV10 puts Cu's and Ag's filled d levels too high, so such a compound's gap is typically 1 to 2 eV too narrow, and can close.", "With spin–orbit coupling a gap in r²SCAN+rVV10 is usually too narrow, so it needn't be nearer the real one than the gap without."], "values": {"formation_energy_eV_per_atom": -0.093, "energy_above_hull_meV_per_atom": 42, "cohesive_energy_eV_per_atom": 2.2, "band_gap_eV": 2.98, "gap_is_direct": true, "least_direct_gap_eV": 2.98, "density_g_per_cm3": 5.03, "volume_Å3_per_atom": 29.91, "magnetic_order": "none", "formation_energy_with_spin_orbit_eV_per_atom": -0.081, "band_gap_with_spin_orbit_eV": 2.72, "least_direct_gap_with_spin_orbit_eV": 2.72, "dimensions_of_bonding": 2, "is_polar": false, "nearest_neighbours_Å": {"H–I": 1.93, "Ag–I": 2.84}, "neighbours": {"Ag": "4 I at 2.84 Å and 2 Ag at 3.31 Å [AgI₄ tetrahedron, angles 103 to 117°]", "H": "2 I at 1.93 Å (180° apart)", "I": "1 H at 1.93 Å and 2 Ag at 2.84 Å (Ag–I–Ag 71°)"}, "lowest_mixture_of_other_formulas": [{"formula": "AgI", "space_group": "P6_3mc", "share_of_atoms": 0.5, "formation_energy_eV_per_atom": -0.269, "structure_is_from": "the Materials Project"}, {"formula": "H2", "space_group": "I4/mmm", "share_of_atoms": 0.25, "formation_energy_eV_per_atom": -0.004, "structure_is_from": "the Materials Project"}, {"formula": "I2", "share_of_atoms": 0.25}], "energy_above_that_mixture_meV_per_atom": 42}, "structure": {"cell": {"a": 5.991, "b": 6.029, "c": 6.625}, "sites": [["Ag", "2e", 0, 0, 0.25], ["H", "2d", 0.5, 0, 0], ["I", "4q", 0.2948, 0.2463, 0]], "relaxed_in": "r²SCAN+rVV10", "before_relaxation": {"source": "a calculated one from the Alexandria database", "space_group": "Pccm", "cell": {"a": 5.947, "b": 6.352, "c": 7.335}, "sites": [["Ag", "2e", 0, 0, 0.25], ["H", "2d", 0.5, 0, 0], ["I", "4q", 0.2841, 0.2268, 0]]}}, "notes_on_the_results": {"notes": ["Through its 4 I, Ag shares edges with 2 Ag.", "The strongest bonds, judged by their lengths, form layers, and the shortest contact between those is I–I at 3.93 Å.", "No moments survive from a start with parallel spins.", "The band gap is direct, at Γ."]}, "run_times": {"relaxation_and_ground_state": ["The learned potential PET-MAD, first guess at the structure, which DFT may not use (8 atoms): 12 s on 4 vCPUs (AMD EPYC).", "Our DFT code, r²SCAN+rVV10 single point, 2 runs (8 atoms, 36 k-points): 7 s and 17 s (spin-polarised) on 4 vCPUs (Intel Xeon).", "Our DFT code, r²SCAN+rVV10 relaxation, 2 runs (8 atoms, 36 k-points): 16 s (2 steps) and 32 s (7 steps) on 4 vCPUs (Intel Xeon).", "Our DFT code, r²SCAN+rVV10 relaxation (8 atoms, 144 k-points, 6 steps): 12 s on 16 vCPUs (Intel Xeon).", "Our DFT code, r²SCAN+rVV10 single point with band energies, 2 runs (8 atoms, 36 k-points): 13 s (bands at 4 k-points) and 31 s (bands at 72 k-points) on 4 vCPUs (Intel Xeon).", "Our DFT code, r²SCAN+rVV10+SOC single point with band energies, 2 runs (8 atoms, 36 k-points): 11 s (with a search for the band edges over many further k-points) and 13 s (bands at 12 k-points) on 16 vCPUs (Intel Xeon).", "Together these used 18 vCPU-minutes."]}}